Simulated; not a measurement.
{"formula": "Yb2CdSb2", "space_group": "Cmc2_1", "property": "orbital make-up of the electronic states", "method": {"name": "r²SCAN+rVV10, with Löwdin's projections of the states", "program": "our DFT code", "known_error": "In our tests on 61 crystals, our DFT code and VASP agreed within 0.05 eV on a centre and 1 point on a share nine times in ten, but another choice of orbitals often changes a share by 10 to 60% of itself, and typically moves a centre by 0.1 eV, or by 0.3 for an early metal's d and 0.7 for a metal's p."}, "notes": ["Our DFT code projects the states on free atoms' orbitals, made orthogonal by Löwdin's method, and our own script averages over energy, so counts and shares are approximate.", "A shell's centre is the mean energy of the middle 80% of its filled states, over all its element's atoms, and its marks are the means around their 10% and 90% points. Its count includes its share of the bonds, so a formally empty shell has one too.", "In our tests against measurement (in arXiv:1505.05245 and arXiv:2007.11150), r²SCAN put the d states of Zn and Cd 1.6 to 3.2 eV too high.", "Energies are from the Fermi level, and states are counted down to −12 eV, or −17 for Yb 5d, Cd 4d, Sb 5s and Sb 5p. A shell may have gaps between its marks, so its centre is a mean and needn't be a level. Weight in a distant band can pull a mark far out, and the centre too.", "Densities of states are of both spins, and are converged to about 5%, except beside narrow peaks and in dips. Those at the Fermi level are averaged over about 0.1 eV, so beside a steep edge they take in its tail.", "The rest of the states lies in shells that aren't named, such as most elements' outer s, or in no orbital, as between the atoms. Most metals' empty p shells aren't projected on, so their neighbours' counts and shares take in part of that weight.", "The d shell of Yb is wide enough to take in part of the neighbours' states, so its weight in the filled states and at the Fermi level can be too high.", "These states are calculated without spin–orbit coupling, which would split Sb 5p and Yb 4f.", "The remaining notes are on the crystal's structure and ground state.", "r²SCAN binds trivalent Yb too weakly, by about 0.6 eV for each Yb atom beyond its usual error, and divalent YbCl₂ by 0.4, in our tests against measurement."], "caution": "Some of these results are doubtful; see the notes after them.", "structure": {"cell": {"a": 4.615, "b": 17.19, "c": 6.99}, "sites": [["Yb", "4a", 0, 0.019, 0], ["Yb", "4a", 0, 0.1954, 0.3054], ["Cd", "4a", 0, 0.3988, 0.179], ["Sb", "4a", 0, 0.1812, 0.8014], ["Sb", "4a", 0, 0.4313, 0.7736]], "relaxed_in": "r²SCAN+rVV10", "starting_structure": "a calculated one from the Materials Project"}, "values": {"filled_shells": {"Yb 5d": {"electrons_per_atom": 1.8, "centre_eV": null, "lower_mark_eV": null, "upper_mark_eV": -1.2}, "Yb 4f": {"electrons_per_atom": 13.8, "centre_eV": -0.27, "lower_mark_eV": -0.3, "upper_mark_eV": -0.2}, "Cd 4d": {"electrons_per_atom": 9.9, "centre_eV": -9.87, "lower_mark_eV": -10.6, "upper_mark_eV": -9.2}, "Sb 5s": {"electrons_per_atom": 1.4, "centre_eV": -9.97, "lower_mark_eV": -10.8, "upper_mark_eV": -7.1}, "Sb 5p": {"electrons_per_atom": 3.9, "centre_eV": -2.97, "lower_mark_eV": -5.0, "upper_mark_eV": -1.7}}, "states_at_the_fermi_level_per_eV_per_atom": 0.25, "mean_states_per_eV_per_atom_in_ranges_from_the_fermi_level": {"−1.5 to 0 eV": 3.78, "−0.3 to 0 eV": 13.53, "0 to 0.3 eV": 0.095, "0 to 1.5 eV": 0.51}, "shares_at_the_fermi_level_percent": {"Yb 4f": 85, "Yb 5d": 7, "Sb 5p": 6, "the rest": 2}, "states_at_the_fermi_level_per_eV_per_atom_of_its_element": {"Yb 5d": 0.045, "Yb 4f": 0.53, "Cd 4d": 0.001, "Sb 5s": 0.001, "Sb 5p": 0.035}}, "ground_state": {"method": "r²SCAN+rVV10", "program": "our DFT code", "energy_above_hull_meV_per_atom": 16, "magnetic_order": "none"}, "notes_on_the_results": {"notes": ["Part of Yb 5d lies far down, among the s bands, which pull its lower mark down to −10.2 eV, and can pull its centre too, which comes out at −4.22 eV, so neither is given as a value.", "Averaged over about 0.1 eV, the curve that gives the ranges' means has 0.446 at its own Fermi level, so the figures at the Fermi level depend much on how the states are smeared and sampled.", "Within 1.5 eV of the Fermi level the density of states, per eV and atom and averaged over about 0.1 eV, is highest (24.26) at −0.25 eV. It stays above half of that from −0.38 to −0.18 eV. Unaveraged, it is under 0.002, as in a gap or a very light band, from about −0.95 to −0.65 eV.", "The remaining notes are on the crystal's structure and ground state.", "r²SCAN puts ytterbium's filled 4f states too high, which often closes a gap. In that functional the crystal's electrons nearly fill whole bands, so the real one may well be a semiconductor.", "Spin–orbit coupling takes the ground state's density of states at the Fermi level from 0.25 to 3.37 per eV per atom. So large a change may come from a sharp peak, and is then unreliable."]}, "run_times": {"this_property": ["Our DFT code, r²SCAN+rVV10 single point with density of states (10 atoms, 320 k-points, 2,250-point k-mesh for the density of states): 2.8 min on 16 vCPUs (AMD EPYC)."]}}